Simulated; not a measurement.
{"property": "how strain changes a hop's barrier", "host": "zinc-blende CdTe", "formula": "CdTe", "defect": "an interstitial Ar", "symbol": "Ar_i", "method": "Plane-wave PAW DFT, in a supercell of 256 sites with one k-point away from Γ, Gaussian smearing of 0.01 eV and no symmetry, at 0 K and without vibrations, dispersion or spin–orbit coupling. The starts are the lowest form and the highest saddle of the lowest path for long-range travel that a search with elastic bands had found in r²SCAN, without strain and with an older build. r²SCAN relaxed the atoms to 0.005 eV/Å without strain, and to 0.01 at each strain of the series. The saddle, to twice those forces, came from a minimum-mode search that tested its curvature and order once but not its ends, and was mostly followed by relaxations across that mode and our own Newton steps along it. HSE06 and PBEsol each moved the atoms again, without strain. Each method has its own lattice and elastic constants, and its cutoff's middle is 450 eV in r²SCAN, 390 eV in HSE06 and 390 eV in PBEsol. Each relaxed cell was searched for lower electronic states. A strained one starts from the unstrained structure and magnetic order, so another form may come lower under strain. Dipoles come from the stress less the perfect supercell's, averaged over the defect's own symmetry.", "known_error": "This kind missed its check against measurements. The main methods missed five measured migration volumes, all small, by 93% of their mean size on average. Only one was in a host with a gap, germanium, where r²SCAN has the right sign but over twice the size. No saddle's anisotropy was checked. A migration volume can depend on the supercell's size, mostly in oxides and Ge. In r²SCAN a larger supercell changed 13 of 77 migration volumes by over 10% and 0.5 Å³, with a median of 19% among those. Ten of them were among the 32 in oxides, and two among the five in Ge.", "definitions": "Strain and stress are positive in tension. The conventional cell's a lies along x and its b in the plane of x and y, and tensors are listed as xx, yy, zz, yz, xz and xy. The elastic dipole is minus the formation energy's slope in the strain, with the atoms' chemical potentials fixed. The relaxation volume is that energy's slope in the pressure, where 1 Å³ is 6.24 meV/GPa. It's the crystal's change of volume at a fixed number of sites. An atom's listed neighbours are only its nearest, and may leave out bonds that are over about a tenth longer. The barrier is the saddle's energy over the lowest form's, which needn't lie beside it, and leaves out the defect's formation. The migration dipole is the saddle's less the mean over the lowest form's orientations, and a positive migration volume means that pressure raises the barrier. Under biaxial strain the crystal is a film on the named plane with a free face, and under uniaxial stress a bar along the named direction with free sides, both by linear elasticity. Slopes are for the printed orientation under each equivalent plane or direction. The series takes at each sign the one that lowers the energy most, as if the defect could turn, and does so for the form and the saddle separately, so it gives the easiest copy of this hop, which needn't be enough for long-range travel. The barrier's slopes hold only while a strain splits the lowest form's orientations by less than kT.", "notes": ["This charge needn't be the stable one at a given Fermi level."], "host_crystal": {"space_group": "F-43m", "a_b_c_Å": {"r²SCAN": [6.557, 6.557, 6.557], "HSE06": [6.564, 6.564, 6.564], "PBEsol": [6.489, 6.489, 6.489]}, "volume_per_atom_Å3": {"r²SCAN": 35.25, "HSE06": 35.35, "PBEsol": 34.16}, "bulk_modulus_GPa": {"r²SCAN": 40, "HSE06": 40, "PBEsol": 41}, "elastic_constants_in_r²SCAN_GPa": {"C11": 52, "C12": 35, "C44": 20}, "band_gap_eV": {"r²SCAN": 1.17, "HSE06": 1.5, "PBEsol": 0.65}, "gap_under_pressure_meV_per_GPa": {"r²SCAN": 79.7, "HSE06": 86.0, "PBEsol": 70.5}}, "lowest_form": {"charge": 0, "net_spin_μB": 0, "structure_in_r²SCAN": {"point_group_within_0.04_Å": "-43m", "in_words": "One Ar lies between the sites, with 4 Cd at 3.00 Å and 6 Te at 3.36 Å.", "nearest_atoms_Å": ["Ar 0.00 0.00 0.00", "Cd 1.74 -1.73 1.73", "Cd -1.73 1.73 1.73", "Cd -1.73 -1.73 -1.73", "Cd 1.73 1.73 -1.73", "Te -3.36 0.00 0.00", "Te 0.00 -3.36 0.00", "Te 3.36 0.00 0.00", "Te 0.00 3.36 0.00", "Te 0.00 0.00 3.36", "Te 0.00 0.00 -3.36"]}, "Bader_charges_and_volumes_in_r²SCAN": "Ar -0.11 e and 21.3 Å³; the perfect host's Cd +0.62 e and 24.9 Å³; the perfect host's Te -0.62 e and 45.6 Å³", "elastic_dipole_eV": {"r²SCAN": [6.4, 6.4, 6.4, 0.0, 0.0, 0.0], "HSE06": [6.3, 6.3, 6.3, 0.0, 0.0, 0.0], "PBEsol": [6.2, 6.2, 6.2, 0.0, 0.0, 0.0]}, "relaxation_volume_Å3": {"r²SCAN": 25.5, "HSE06": 25.4, "PBEsol": 23.9}}, "saddle": {"charge": 0, "net_spin_μB": 0, "structure_in_r²SCAN": {"point_group_within_0.04_Å": "m", "in_words": "One Ar lies between the sites, with 1 Cd at 2.85 Å and 2 Te at 3.26 to 3.34 Å. One Te lies between the sites, with 3 Cd at 2.75 to 2.79 Å and 1 Ar at 3.26 Å. A site of Te, which in the perfect crystal has 4 neighbours at a mean 2.84 Å, is empty, with 3 Cd at 2.95 to 3.01 Å and 1 Cd at 4.09 Å from its middle. The host's other largest moves are Cd by 1.26 Å, Te by 0.53 Å, Cd by 0.46 Å and Te by 0.31 Å.", "nearest_atoms_Å": ["Te 1.07 -1.07 0.51", "Ar -1.18 1.18 -0.20", "Cd 1.88 -1.88 -1.99", "Cd -1.42 -1.92 1.44", "Cd 1.92 1.42 1.44", "Cd -2.31 2.31 -2.55", "Te -3.54 3.54 -0.35", "Te 3.60 -3.60 -0.39", "Cd -5.12 5.12 -2.10"]}, "Bader_charges_and_volumes_in_r²SCAN": "Ar -0.07 e and 28.4 Å³; Te -0.64 e and 42.0 Å³", "elastic_dipole_eV": {"r²SCAN": [8.3, 8.3, 6.7, -2.3, 2.3, -4.6], "HSE06": [8.4, 8.4, 7.0, -2.6, 2.6, -4.5], "PBEsol": [7.8, 7.8, 6.6, -2.4, 2.4, -4.1]}, "relaxation_volume_Å3": {"r²SCAN": 30.9, "HSE06": 32.1, "PBEsol": 28.7}}, "hop": {"largest_moves_between_its_ends": "Ar by (3.3, 3.3, 0.0) Å", "barrier_eV": {"r²SCAN": 0.8, "HSE06": 0.74, "PBEsol": 0.67}, "migration_dipole_eV": {"r²SCAN": [1.9, 1.9, 0.3, -2.3, 2.3, -4.6], "HSE06": [2.1, 2.1, 0.7, -2.6, 2.6, -4.5], "PBEsol": [1.7, 1.7, 0.4, -2.4, 2.4, -4.1]}, "migration_volume_Å3": {"r²SCAN": 5.4, "HSE06": 6.7, "PBEsol": 4.8}, "slopes_of_the_barrier": {"meV_per_%_of_biaxial_strain": {"(0 0 1)": {"r²SCAN": -33, "HSE06": -34, "PBEsol": -28}, "(0 1 0), (1 0 0)": {"r²SCAN": 3, "HSE06": 0, "PBEsol": 2}}, "meV_per_%_of_strain_under_uniaxial_stress": {"[1 1 0]": {"r²SCAN": 29, "HSE06": 29, "PBEsol": 27}, "[1 -1 0]": {"r²SCAN": -62, "HSE06": -63, "PBEsol": -55}, "[1 0 -1], [0 1 1]": {"r²SCAN": 25, "HSE06": 26, "PBEsol": 25}, "[0 1 -1], [1 0 1]": {"r²SCAN": -22, "HSE06": -27, "PBEsol": -23}}}, "classical_rates_with_an_assumed_prefactor_of_1e13_per_s": {"at_400_°C": {"log10_of_hops_per_s": {"r²SCAN": 7.0, "HSE06": 7.5, "PBEsol": 8.0}, "factor_at_1_GPa_of_pressure": {"r²SCAN": 0.56, "HSE06": 0.49, "PBEsol": 0.6}, "range_of_the_methods_in_decades": 1.0}}}, "agreement_of_the_methods": "Each of the defect's volumes and slopes has 3 methods. Of the 8 that aren't close to zero, they agree on every sign, and their range is a median 12% of the largest size.", "series_in_r²SCAN": {"hydrostatic_pressure": {"volume_change_%": [-1.5, 0.0, 1.5], "pressure_GPa": [0.63, 0.0, -0.58], "lowest_form": {"change_in_formation_energy_meV": [98, 0, -94], "mean_distance_from_Ar_to_its_4_nearest_Cd_Å": [2.988, 3.003, 3.018]}, "saddle": {"change_in_formation_energy_meV": [116, 0, -116], "mean_distance_from_Ar_to_its_1_nearest_Cd_Å": [2.839, 2.847, 2.856]}, "barrier_eV": [0.819, 0.801, 0.778]}, "biaxial_strain_on_(0 0 1)_unless_another_is_named": {"strain_%": [-2.0, -1.0, 0.0, 1.0, 2.0], "stress_GPa": [-0.84, -0.41, 0.0, 0.38, 0.74], "volume_change_per_unit_strain": 0.65, "lowest_form": {"change_in_formation_energy_meV": [96, 45, 0, -39, -73], "mean_distance_from_Ar_to_its_4_nearest_Cd_Å": [2.991, 2.997, 3.003, 3.009, 3.014]}, "saddle": {"plane": ["(0 1 0)", "(0 1 0)", null, "(0 0 1)", "(0 0 1)"], "change_in_formation_energy_meV": [66, 36, 0, -77, -157], "mean_distance_from_Ar_to_its_1_nearest_Cd_Å": [2.844, 2.846, 2.847, 2.856, 2.861]}, "barrier_eV": [0.771, 0.791, 0.801, 0.763, 0.717]}, "uniaxial_stress_along_[1 1 0]_unless_another_is_named": {"strain_%": [-1.0, 0.0, 1.0], "stress_GPa": [-0.4, 0.0, 0.39], "volume_change_per_unit_strain": 0.33, "lowest_form": {"change_in_formation_energy_meV": [22, 0, -21], "mean_distance_from_Ar_to_its_4_nearest_Cd_Å": [3.0, 3.003, 3.006]}, "saddle": {"direction": ["[1 1 0]", null, "[1 -1 0]"], "change_in_formation_energy_meV": [-9, 0, -82], "mean_distance_from_Ar_to_its_1_nearest_Cd_Å": [2.844, 2.847, 2.852]}, "barrier_eV": [0.77, 0.801, 0.739]}}, "run_times": ["r²SCAN relaxation and search for lower states of the perfect supercell, in the DFT code (256 atoms): 874 s on 32 vCPUs (Intel Xeon).", "r²SCAN relaxation and search for lower states, in the DFT code (257 atoms): 600 s on 32 vCPUs (Intel Xeon 6975P-C).", "r²SCAN relaxations and searches for lower states under strain of the perfect supercell, in the DFT code, 5 runs (256 atoms): 649 to 2,309 s each on 32 vCPUs (AMD EPYC, AMD EPYC 9755).", "r²SCAN relaxations and searches for lower states under strain, in the DFT code (257 atoms): 5,991 s on 32 vCPUs (AMD EPYC 9755).", "r²SCAN saddle search and search for lower states, in the DFT code (257 atoms): 3,312 s on 32 vCPUs (Intel Xeon 6975P-C).", "r²SCAN saddle searches and searches for lower states under strain, in the DFT code (257 atoms): 5,987 s on 32 vCPUs (AMD EPYC 9755).", "HSE06 relaxation and search for lower states of the perfect supercell, in the DFT code (256 atoms): 171 s on one H100.", "HSE06 relaxation and search for lower states, in the DFT code (257 atoms): 163 s on one H100.", "HSE06 saddle search and search for lower states, in the DFT code (257 atoms): 174 s on one H100.", "PBEsol relaxation and search for lower states of the perfect supercell, in the DFT code (256 atoms): 576 s on 32 vCPUs (AMD EPYC 9755).", "PBEsol relaxation and search for lower states, in the DFT code (257 atoms): 485 s on 32 vCPUs (Intel Xeon 6975P-C).", "PBEsol saddle search and search for lower states, in the DFT code (257 atoms): 538 s on 32 vCPUs (AMD EPYC 9755)."]}